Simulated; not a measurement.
{"formula": "FeAsSe", "space_group": "Pmn2_1", "property": "magnetocrystalline anisotropy and orbital moments", "method": {"name": "r²SCAN with spin–orbit coupling, in the projected form, by second variation, summed by tetrahedra, without the spins' canting", "program": "dft", "known_error": "On 20 ferromagnetic metals in our tests, given their measured structures and orders, it had the measured easy direction for 16 and the anisotropy constant within a factor of two for 10, but another order can reverse its sign. r²SCAN has no unique form for spins that can tilt. On 60 random magnets with small cells, in the DFT code but with smearing, older PAW data and coarser k-meshes, the spin–orbit part in its multicollinear form, which we trust less, differed from the projected form's by a median of 21%, and had the other sign for 6."}, "notes": ["These values belong to the calculated collinear order, which may well not be the real one, and another order would have others.", "The anisotropy is for 0 K, and includes the dipolar energy. We haven't tested the orbital moments against measurements.", "The remaining notes are on the crystal's structure and ground state.", "r²SCAN can give a metal moments that are too large, or that the real one lacks, and can choose the wrong order."], "structure": {"cell": {"a": 3.347, "b": 4.972, "c": 5.864}, "sites": [["Fe", "2a", 0, 0.2498, 0], ["As", "2a", 0, 0.4503, 0.3606], ["Se", "2a", 0, 0.0604, 0.6282]], "relaxed_in": "r²SCAN", "starting_structure": "a calculated one from the Open Quantum Materials Database"}, "values": {"anisotropy_constant_MJ_per_m3": 0.29, "anisotropy_energy_meV_per_magnetic_atom": 0.09, "easy_axis": "c", "hard_axis": "b", "direction_is_clear_of_the_k_point_error": true, "orbital_moments_μB": {"spins along c": {"Fe": 0.03}, "spins along a": {"Fe": 0.027}}}, "ground_state": {"method": "r²SCAN", "program": "dft", "energy_above_hull_meV_per_atom": 53, "magnetic_order": "antiferromagnetic"}, "notes_on_the_results": {"notes": ["In the calculated order, spins are parallel out to 3.35 Å, and opposed in all of the Fe–Fe pairs at 4.19 Å and in none at 4.97 Å. The real crystal's pattern can be another.", "Spin–orbit coupling is added to the collinear state by second variation. In r²SCAN the spin moments within atomic spheres are Fe ±1.15, Se ±0.04 μB.", "The easiest direction is c. Spins along a cost 0.090 meV per magnetic atom more, and along b, the hardest, 0.110. The barrier between the first two is K = 0.294 MJ/m³, to within about 0.055 from the k-points and how they are summed.", "In meV per magnetic atom, the energy along a less that along c is made of +0.091 from spin–orbit coupling in second variation with smearing, +0.009 from removing the smearing and −0.010 from the dipolar fields between the atoms (without a sample's shape). Half the change in each element's spin–orbit energy is Fe −0.015, As +0.038, Se +0.063. That splits what two elements cause together equally between them, and would add up to the first part if second order were exact.", "Orbital moments are means over a site's atoms, projected on orthogonalised (Löwdin) atomic orbitals, in second variation, and positive where parallel to the atom's spin.", "The dipolar part is summed over the spin density of the run without spin–orbit coupling. It leaves out each atom's field on itself, taking an atom to be all the points that lie nearest to it. With touching spheres as the atoms, it would be −0.011 meV per magnetic atom, in place of −0.010.", "In its projected form, r²SCAN sees the spin density only along the direction that is being tested, so a tilt of the spins away from that direction has no exchange field. Symmetry lets the spins cant when they lie along some of these directions. The projected form leaves out the energy of that canting, which can exceed the whole anisotropy, and reverse its sign.", "The finest k-mesh has 4,000 points. The directions' energies are summed on it by tetrahedra, which have no smearing but converge more slowly with the k-mesh. The density, the spin and orbital moments and the elements' shares have a Gaussian smearing of 0.1 eV. The PAW data and the cutoff, of 561 eV, are the defaults of the DFT code."]}, "run_times": {"this_property": ["r²SCAN single point (6 atoms, 500 k-points, spin-polarised): 49 s on 4 vCPUs (Intel Xeon).", "NumPy and SciPy, dipolar sum over the spin density: 3 s on 4 vCPUs (Intel Xeon).", "r²SCAN single point with force-theorem magnetic anisotropy, continued from the converged state (6 atoms, 500 k-points, 4,000-point k-mesh for the non-self-consistent bands, spin-polarised): 6.1 min on 4 vCPUs (Intel Xeon).", "Together these used 28 vCPU-minutes."]}}